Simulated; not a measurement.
{"material": "amorphous SiO₂/largely crystalline HfO₂ with an oxide layer of 75% Li and 25% Dy", "family": "dipole layers between amorphous silica and largely crystalline hafnia", "design": {"dopant": "Li", "codopant": "Dy", "share": 25}, "added_cations_1e14_per_cm2": {"Dy": 1.81, "Li": 5.44}, "method": "Learned potentials made this structure. NEP89 quenched the two films, and PET-MAD relaxed them, and then, with every mass set to 25 u, melted the middle of the stack at 5000 K, held it at 3200 K for 4.5 ps, cooled it to 1400 K in 9 ps and then to 100 K, and relaxed it. r²SCAN in our DFT code at 500 eV (PAW, Γ point, dipole correction) then relaxed it for up to 12 steps, towards 0.12 eV/Å. Atoms tagged 0 stayed where the potentials put them, and those tagged 2 moved as one body. The undoped stacks' and crystalline oxides' values were calculated beforehand in our DFT code, with the same PAW files. A threshold shift is the vacuum step of a blank, which is the same stack with a layer of HfO₂, less this stack's. The learned potential is poor for open 4f shells, so it melted Y in place of Dy, and only the DFT relaxation tells the two apart. There Dy is trivalent, with its 4f electrons held in the core, so their levels are left out of the gap.", "check_against_measurements": "This method missed its check: for six elements, differences between mean shifts were 0.32 V off, where 0.25 was allowed and predicting no change gives 0.44. That supports a large change's direction, and not its size. The other quantities are unchecked. Measured with Dy alone, in other stacks: about −0.25 V from a 1 nm cap, of which an unknown share reached the interface (Van Elshocht et al., Journal of Vacuum Science and Technology B 27, 209, 2009). No measured shift was compared for Li.", "limits": "There is no silicon channel, gate metal or fixed charge, and the layer was put at the interface by hand. The potentials have no explicit long-range electrostatics. PET-MAD's energies favour large dipoles more than r²SCAN's do, so it probably exaggerates differences between layers. The slab's free faces can set its gap. The melt's height is fixed by an assumed volume for each oxide, which the added thickness mostly repeats.", "note": "This is one small glass. Its step scatters from glass to glass by 0.6 to 1.2 V, depending on the layer, so only the mean of many is a prediction. A state's shares are as our DFT code divides it among the atoms, and another division would give other shares.", "caution": "Some of these results are doubtful; see the notes after them.", "zero_of_the_shifts": "The blank only adds HfO₂ to HfO₂, which should shift nothing, yet its vacuum step lies 0.26 ± 0.05 V from that of the stack with no layer, for an unknown cause. So the zero of these shifts is unsure by about that much, and those from the blank were mostly more negative than the measured ones.", "threshold_shift_of_all_cells_V": {"mean": -0.707, "standard_error": 0.075, "cells": 128, "mean_from_the_stack_with_no_layer": -0.443}, "r2SCAN": {"vacuum_step_hafnia_less_silica_eV": -1.881, "slab_gap_eV": 3.608, "highest_filled_state_shares": {"Si": 0.03, "O": 0.95, "Hf": 0.0, "Li": 0.01, "Dy": 0.01}, "lowest_empty_state_shares": {"Si": 0.0, "O": 0.41, "Hf": 0.59, "Li": 0.0, "Dy": 0.0}, "threshold_shift_V": 0.097, "largest_force_left_eV_per_angstrom": 0.12, "dopants": {"Dy": {"effective_coordination_number": 4.77, "oxygen_bond_angstrom": 2.204, "share_of_its_oxygens_on_Si": 0.67, "share_of_its_oxygens_on_Hf": 0.44}, "Li": {"effective_coordination_number": 2.75, "oxygen_bond_angstrom": 1.95, "share_of_its_oxygens_on_Si": 0.83, "share_of_its_oxygens_on_Hf": 0.28}}, "Si_O_Si_bridges": 39, "oxygens_on_one_Si": 18, "O_O_bonds": 0}, "structure_from_the_learned_potentials": {"cell_angstrom": [10.5, 10.5, 28.0], "elements": "Si Si Si O O Si O Si O O O O O Si O Si O Si O O O Si O O Si O O O O O Si Si Si O Si Si O Si O O O O Si O Si O O O O O Si Si O O O Si Si O O O Si O O Si O O O O O O O O O O Hf O Hf Hf Hf O O Hf O O O O O O Hf Hf O Hf Hf O O Hf Hf O O Hf Hf Hf O O O Hf O Hf O Hf Hf O O O O O Hf O O Hf O O O O O O O O O O Hf O O O O O Hf O O Hf O O O Hf Li O Li Li O O O Li Dy O Dy Li Li O", "tags": "01111111100001010101110111110010001100111110011111000000000100001001011121112222112112211221212212122121211122121112112211112121121122212122222111111111111111", "positions_angstrom": [[6.223, 4.49, 6.593], [4.678, 5.321, 11.322], [9.101, 2.027, 10.983], [0.679, 6.472, 14.756], [7.726, 6.759, 10.442], [1.805, 5.568, 10.73], [0.928, 4.909, 9.513], [8.831, 7.178, 11.589], [9.363, 3.232, 9.858], [4.187, 0.811, 5.942], [7.568, 8.087, 6.044], [6.368, 3.982, 8.121], [7.666, 4.291, 5.845], [4.585, 6.625, 14.245], [9.73, 7.758, 7.525], [4.677, 2.379, 11.659], [4.166, 2.169, 8.136], [5.49, 1.592, 14.441], [9.373, 4.705, 7.779], [6.494, 9.217, 10.531], [5.676, 8.568, 16.988], [0.589, 0.243, 12.433], [4.89, 8.663, 6.397], [1.906, 0.617, 13.302], [6.668, 8.032, 15.758], [5.249, 6.657, 10.571], [9.063, 5.798, 12.383], [3.274, 2.876, 12.163], [3.679, 10.112, 8.236], [10.27, 10.38, 7.253], [7.281, 10.321, 9.527], [9.988, 9.17, 8.266], [6.169, 7.696, 6.853], [6.127, 0.39, 8.418], [6.438, 7.628, 10.047], [1.872, 7.374, 15.334], [9.416, 6.224, 5.496], [9.2, 7.764, 5.99], [0.021, 1.237, 11.22], [1.242, 5.218, 12.182], [9.875, 0.138, 13.498], [8.388, 8.33, 12.563], [0.974, 8.358, 10.408], [8.571, 9.499, 8.944], [10.389, 3.931, 8.792], [3.318, 5.004, 10.509], [7.914, 1.07, 10.334], [8.549, 2.669, 12.319], [2.064, 7.172, 10.483], [5.816, 7.721, 14.353], [9.216, 4.729, 6.149], [3.746, 9.859, 6.616], [6.428, 7.874, 8.476], [5.076, 3.48, 5.987], [2.205, 9.547, 6.075], [0.645, 10.102, 5.919], [0.906, 2.618, 6.25], [0.977, 9.071, 8.887], [0.717, 1.18, 5.448], [5.432, 3.833, 11.116], [3.995, 2.358, 6.516], [5.842, 6.102, 6.555], [2.51, 2.918, 6.124], [4.596, 0.791, 8.899], [5.491, 1.543, 12.794], [0.59, 2.769, 7.87], [10.373, 3.712, 5.573], [1.117, 9.411, 11.613], [10.183, 8.895, 5.224], [2.337, 4.097, 15.789], [4.579, 1.275, 10.43], [3.19, 7.489, 14.351], [9.814, 4.732, 20.953], [6.24, 4.09, 17.424], [8.099, 4.8, 16.844], [6.515, 0.562, 17.356], [1.065, 0.597, 21.246], [6.314, 8.506, 22.343], [2.81, 3.259, 22.346], [6.314, 9.98, 20.954], [9.962, 0.514, 17.009], [9.82, 1.739, 18.606], [6.314, 2.007, 20.761], [8.197, 8.473, 18.472], [2.572, 1.001, 16.88], [4.562, 1.962, 22.719], [1.064, 1.968, 22.719], [4.409, 0.737, 19.184], [6.546, 2.154, 18.446], [9.814, 3.261, 22.346], [2.815, 9.982, 20.96], [9.732, 7.209, 18.684], [6.311, 3.258, 22.345], [9.921, 5.712, 17.283], [1.064, 7.216, 22.719], [9.817, 8.51, 22.348], [4.614, 0.034, 17.118], [2.814, 2.01, 20.76], [4.661, 0.28, 15.049], [4.564, 0.596, 21.245], [4.562, 5.844, 21.239], [10.323, 5.039, 13.644], [6.317, 7.256, 20.757], [4.588, 6.627, 18.975], [8.06, 1.963, 22.717], [1.219, 10.05, 17.227], [7.149, 6.664, 16.59], [2.822, 2.127, 18.615], [8.065, 7.213, 22.712], [1.063, 5.849, 21.243], [6.519, 7.332, 18.569], [1.06, 4.41, 22.772], [0.345, 3.156, 13.971], [8.44, 3.048, 17.885], [0.823, 3.097, 18.229], [4.562, 4.404, 22.767], [1.335, 4.798, 17.359], [1.442, 8.924, 15.539], [9.82, 2.012, 20.762], [2.815, 8.508, 22.346], [4.773, 5.71, 15.517], [4.625, 2.219, 17.438], [0.748, 8.476, 18.406], [8.091, 0.91, 19.229], [8.062, 4.405, 22.768], [1.188, 6.042, 19.131], [9.816, 9.982, 20.959], [7.958, 5.947, 19.067], [2.308, 6.686, 16.783], [6.313, 4.729, 20.954], [2.76, 7.448, 18.656], [3.164, 4.145, 18.217], [4.565, 7.211, 22.712], [2.813, 7.259, 20.759], [9.825, 7.262, 20.76], [6.972, 1.726, 14.961], [8.063, 5.844, 21.241], [3.188, 9.176, 17.836], [2.811, 4.732, 20.957], [8.064, 0.594, 21.246], [4.566, 9.652, 22.77], [8.063, 9.654, 22.771], [1.066, 9.658, 22.776], [4.366, 4.043, 16.496], [6.894, 9.065, 13.201], [1.16, 0.72, 19.113], [2.93, 9.814, 14.184], [4.898, 3.688, 9.099], [10.069, 7.586, 10.596], [4.55, 2.885, 14.825], [7.826, 9.029, 15.379], [8.112, 10.012, 17.119], [2.397, 2.591, 14.047], [4.592, 5.761, 12.876], [8.962, 2.009, 14.284], [7.728, 4.416, 9.254], [9.2, 9.011, 14.09], [8.776, 4.356, 15.082]]}, "structure_after_r2SCAN": {"cell_angstrom": [10.5, 10.5, 28.0], "elements": "Si Si Si O O Si O Si O O O O O Si O Si O Si O O O Si O O Si O O O O O Si Si Si O Si Si O Si O O O O Si O Si O O O O O Si Si O O O Si Si O O O Si O O Si O O O O O O O O O O Hf O Hf Hf Hf O O Hf O O O O O O Hf Hf O Hf Hf O O Hf Hf O O Hf Hf Hf O O O Hf O Hf O Hf Hf O O O O O Hf O O Hf O O O O O O O O O O Hf O O O O O Hf O O Hf O O O Hf Li O Li Li O O O Li Dy O Dy Li Li O", "tags": "01111111100001010101110111110010001100111110011111000000000100001001011121112222112112211221212212122121211122121112112211112121121122212122222111111111111111", "positions_angstrom": [[6.223, 4.49, 6.593], [4.731, 5.307, 11.24], [9.161, 1.983, 10.958], [0.696, 6.439, 14.467], [7.763, 6.664, 10.317], [1.914, 5.528, 10.602], [0.975, 4.909, 9.431], [8.924, 6.968, 11.443], [9.394, 3.224, 9.87], [4.187, 0.811, 5.942], [7.568, 8.087, 6.044], [6.368, 3.982, 8.121], [7.666, 4.291, 5.845], [4.57, 6.734, 14.04], [9.73, 7.758, 7.525], [4.793, 2.41, 11.599], [4.166, 2.169, 8.136], [5.669, 1.776, 14.298], [9.373, 4.705, 7.779], [6.583, 9.19, 10.568], [5.69, 8.663, 16.662], [0.631, 0.167, 12.302], [4.89, 8.663, 6.397], [1.962, 0.566, 13.124], [6.682, 8.143, 15.424], [5.295, 6.694, 10.595], [9.194, 5.526, 12.08], [3.404, 2.857, 12.179], [3.679, 10.112, 8.236], [10.27, 10.38, 7.253], [7.294, 10.331, 9.521], [9.988, 9.17, 8.266], [6.169, 7.696, 6.853], [6.127, 0.39, 8.418], [6.499, 7.61, 10.031], [1.827, 7.425, 15.021], [9.416, 6.224, 5.496], [9.2, 7.764, 5.99], [0.058, 1.12, 11.064], [1.414, 5.137, 12.057], [9.916, 0.051, 13.36], [8.515, 8.062, 12.496], [1.014, 8.274, 10.339], [8.571, 9.499, 8.944], [10.389, 3.931, 8.792], [3.429, 4.966, 10.326], [7.916, 1.081, 10.335], [8.744, 2.587, 12.355], [2.156, 7.135, 10.383], [5.806, 7.831, 14.036], [9.216, 4.729, 6.149], [3.746, 9.859, 6.616], [6.428, 7.874, 8.476], [5.076, 3.48, 5.987], [2.205, 9.547, 6.075], [0.645, 10.102, 5.919], [0.906, 2.618, 6.25], [0.977, 9.071, 8.887], [0.717, 1.18, 5.448], [5.522, 3.854, 11.034], [3.995, 2.358, 6.516], [5.842, 6.102, 6.555], [2.51, 2.918, 6.124], [4.596, 0.791, 8.899], [5.754, 1.663, 12.669], [0.59, 2.769, 7.87], [10.373, 3.712, 5.573], [1.129, 9.272, 11.588], [10.183, 8.895, 5.224], [2.431, 4.2, 15.536], [4.61, 1.252, 10.433], [3.173, 7.611, 14.069], [9.832, 4.858, 20.619], [6.296, 4.248, 17.185], [8.162, 4.917, 16.541], [6.512, 0.617, 17.143], [1.083, 0.723, 20.912], [6.332, 8.632, 22.009], [2.828, 3.385, 22.012], [6.332, 10.106, 20.62], [9.993, 0.691, 16.6], [9.861, 1.847, 18.27], [6.332, 2.133, 20.427], [8.199, 8.584, 18.156], [2.571, 1.152, 16.494], [4.58, 2.089, 22.384], [1.082, 2.094, 22.384], [4.331, 0.779, 18.862], [6.614, 2.283, 18.118], [9.832, 3.387, 22.012], [2.833, 10.108, 20.626], [9.755, 7.344, 18.36], [6.329, 3.384, 22.011], [9.953, 5.846, 16.978], [1.082, 7.342, 22.385], [9.835, 8.636, 22.013], [4.633, 0.14, 16.84], [2.832, 2.136, 20.426], [4.715, 0.502, 14.809], [4.582, 0.722, 20.911], [4.58, 5.97, 20.905], [10.437, 4.878, 13.423], [6.335, 7.382, 20.422], [4.598, 6.751, 18.647], [8.078, 2.089, 22.383], [1.237, 10.159, 16.855], [7.209, 6.779, 16.236], [2.829, 2.246, 18.293], [8.083, 7.339, 22.378], [1.081, 5.975, 20.909], [6.539, 7.424, 18.222], [1.078, 4.536, 22.438], [0.507, 3.04, 13.94], [8.494, 3.158, 17.561], [0.848, 3.206, 17.92], [4.58, 4.53, 22.433], [1.357, 4.905, 17.047], [1.324, 8.951, 15.226], [9.838, 2.138, 20.428], [2.833, 8.634, 22.011], [4.756, 5.961, 15.403], [4.661, 2.355, 17.208], [0.752, 8.625, 18.078], [8.141, 1.027, 18.901], [8.08, 4.531, 22.434], [1.206, 6.173, 18.807], [9.834, 10.108, 20.625], [7.992, 6.062, 18.741], [2.296, 6.792, 16.482], [6.331, 4.856, 20.619], [2.772, 7.573, 18.323], [3.173, 4.271, 17.962], [4.583, 7.337, 22.378], [2.831, 7.385, 20.425], [9.842, 7.388, 20.426], [7.098, 1.917, 14.944], [8.081, 5.97, 20.907], [3.168, 9.276, 17.428], [2.829, 4.858, 20.623], [8.082, 0.72, 20.912], [4.584, 9.779, 22.436], [8.08, 9.78, 22.437], [1.084, 9.784, 22.442], [4.434, 4.224, 16.282], [7.062, 9.074, 12.814], [1.176, 0.816, 18.763], [3.05, 9.712, 13.773], [4.82, 3.766, 9.034], [10.135, 7.452, 10.46], [4.742, 3.087, 14.643], [7.821, 9.17, 15.064], [8.086, 10.099, 16.825], [2.556, 2.426, 14.072], [4.546, 5.716, 12.792], [9.153, 1.884, 14.331], [7.694, 4.425, 9.302], [9.319, 8.887, 13.927], [8.893, 4.372, 14.852]]}, "notes_on_the_results": {"known_limit": "Where our DFT code holds a lanthanide's 4f shell in the core, it uses pslibrary's PAW files with an added f projector. That projector was set by agreement with VASP, so a repeat in VASP isn't wholly independent. "}, "run_times": ["melt and quench of 2 cells with the learned potential PET-MAD, 64 runs (158 atoms): 2,567 to 4,824 s each on 4 vCPUs (AMD EPYC, Intel Xeon).", "r²SCAN relaxation in our DFT code, 128 runs (158 atoms): 110 to 700 s each on 16 vCPUs (AMD EPYC, Intel Xeon).", "HSE06 single point in our DFT code, 4 runs (158 atoms): 462 to 659 s each on 16 vCPUs (AMD EPYC)."]}